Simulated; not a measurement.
{"formula": "SnI2O6F2", "space_group": "P2_1", "property": "electronic permittivity and Born charges", "method": {"name": "HSE06 perturbation theory, with the ions held, on the structure from r²SCAN+rVV10", "program": "dft", "known_error": "In our tests of HSE06 on 19 crystals without moments, the electronic permittivity was typically 2% from the measured one, and at worst 35% too low."}, "notes": ["The indices and the reflectance, at normal incidence, hold well below the gap and above the vibrations, and the polarisability is by Clausius and Mossotti's relation. A single permittivity is a mean over directions, and the single index and the reflectance follow from the mean electronic permittivity. The principal indices are listed lowest first, and the birefringence is their spread.", "Tensors have x along a and y in the plane of a and b, and a Born tensor is that of the atom at its site's listed position, with a row for each direction of the field. An element's sites are numbered in the structure's order.", "The structure's stability wasn't tested in HSE06.", "The values leave out spin–orbit coupling.", "The remaining notes are on the crystal's structure and ground state.", "The gap in r²SCAN+rVV10 is typically 20 to 30% too narrow, by our tests."], "caution": "Some of these results are doubtful; see the notes after them.", "values": {"electronic_permittivity": 3.35, "refractive_index": 1.83, "principal_refractive_indices": [1.7, 1.829, 1.954], "birefringence": 0.254, "reflectance_below_the_gap": 0.086, "electronic_polarisability_Å3_per_formula_unit": 16.7, "electronic_permittivity_tensor": [[3.66, 0, -0.23], [0, 2.89, 0], [-0.23, 0, 3.51]], "born_charges_e": [{"site": "Sn", "mean": 4.58, "tensor": [[5.61, 0.9, -0.63], [-0.08, 3.32, 0.35], [0.58, -1.35, 4.81]]}, {"site": "I1", "mean": 4.21, "tensor": [[4.55, 0.7, -0.19], [0.36, 3.33, -0.58], [-0.65, -0.84, 4.74]]}, {"site": "I2", "mean": 4.13, "tensor": [[4.8, 0.63, -0.23], [0.49, 2.89, -0.67], [-0.87, -0.72, 4.71]]}, {"site": "O1", "mean": -1.83, "tensor": [[-2.79, -0.52, 1.4], [0.04, -0.89, -0.03], [1.09, 0.52, -1.81]]}, {"site": "O2", "mean": -1.48, "tensor": [[-1.45, -0.55, 0.52], [-0.33, -1.46, 0.37], [0.73, 1.09, -1.52]]}, {"site": "O3", "mean": -1.73, "tensor": [[-2.28, -0.39, -1.12], [-0.02, -0.97, 0.13], [-1.03, -0.52, -1.95]]}, {"site": "O4", "mean": -1.89, "tensor": [[-2.81, -0.42, 1.44], [0.25, -1.04, -0.24], [1.17, 0.45, -1.82]]}, {"site": "O5", "mean": -1.73, "tensor": [[-2.15, -0.42, -1.08], [-0.16, -0.96, 0.08], [-1.05, -0.48, -2.08]]}, {"site": "O6", "mean": -1.47, "tensor": [[-1.45, -0.35, 0.49], [-0.3, -1.5, 0.33], [0.67, 0.9, -1.47]]}, {"site": "F1", "mean": -1.36, "tensor": [[-1.09, 0.02, -0.3], [0.16, -1.22, -0.26], [-0.31, -0.2, -1.77]]}, {"site": "F2", "mean": -1.43, "tensor": [[-0.94, -0.16, -0.29], [0.07, -1.49, -0.02], [-0.33, 0.02, -1.84]]}]}, "structure": {"cell": {"a": 5.421, "b": 9.868, "c": 6.157, "beta": 104.79}, "sites": [["Sn", "2a", 0.1947, 0, 0.289], ["I", "2a", 0.1966, 0.3885, 0.358], ["I", "2a", 0.4115, 0.619, 0.0592], ["O", "2a", 0.0512, 0.8741, 0.4869], ["O", "2a", 0.1393, 0.5667, 0.2856], ["O", "2a", 0.1402, 0.607, 0.8092], ["O", "2a", 0.3463, 0.1349, 0.1058], ["O", "2a", 0.4628, 0.4025, 0.6116], ["O", "2a", 0.4769, 0.4412, 0.1241], ["F", "2a", 0.0978, 0.8634, 0.0479], ["F", "2a", 0.2931, 0.1363, 0.5338]], "relaxed_in": "r²SCAN+rVV10", "starting_structure": "a measured one from the Crystallography Open Database"}, "ground_state": {"method": "r²SCAN+rVV10", "program": "dft", "energy_above_hull_meV_per_atom": 0, "magnetic_order": "none"}, "notes_on_the_results": {"notes": ["Those differ slightly, which adds to the error of any difference between the runs, and can by itself fail a check.", "The field's k-mesh was a little too coarse. So HSE06's response is corrected by two thirds of the change that r²SCAN shows from that mesh to a converged one, since HSE06's electronic permittivity changed by about that share in our tests. Uncorrected, the mean electronic permittivity is 3.32.", "Light that passes straight through the layers has indices of 1.829 and 1.954, which differ by 0.126."]}, "run_times": {"this_property": ["HSE06 single point (22 atoms, 8 k-points): 20 s on 16 vCPUs (Intel Xeon).", "HSE06 DFPT permittivity and Born charges with their ground state (22 atoms, 8 k-points): 7.4 min on 16 vCPUs (Intel Xeon).", "r²SCAN DFPT permittivity and Born charges with their ground state (22 atoms, 8 k-points): 95 s on 16 vCPUs (Intel Xeon).", "r²SCAN DFPT permittivity and Born charges with their ground state (22 atoms, 32 k-points, further k-points of its own for the field's response): 12 s on 16 vCPUs (AMD EPYC).", "Together these used 2.5 vCPU-hours."]}}